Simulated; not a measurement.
{"formula": "CaZnO2", "space_group": "Pna2_1", "property": "surface energy and band edges", "of": {"face": "(0 1 0)", "termination": "O, with CaZn at 0.13 Å, O at 0.24 Å and CaZnO at 1.88 Å beneath it as cut"}, "method": {"name": "r²SCAN on a slab, with HSE06 for the band edges that are marked so", "program": "dft", "known_error": "In our tests on ten faces, ionisation energies were on average 0.4 eV off in HSE06 and 0.8 in r²SCAN, and up to 1.1 and 1.7 too low (MgO), and seven faces' affinities 0.3 and 0.4 eV off on average, and up to 0.9 and 1.2; the surface energy is untested."}, "notes": ["The band edges are the crystal's own, and leave out the face's states in the gap.", "The cut breaks 6.3 Ca–O (2.28 Å) and 6.3 Zn–O (1.94 Å) bonds per nm², for the two new faces together.", "The slab is bare and stoichiometric. A learned potential (PET-OMat) chose its cut and starting positions, from which r²SCAN relaxed it, with its middle held. A reconstruction may have been missed.", "The remaining notes are on the crystal's structure and ground state.", "The gap in r²SCAN is typically 20 to 30% too narrow, by our tests."], "caution": "The crystal's structure or ground state is in some doubt; see the notes after the results.", "structure": {"cell": {"a": 6.136, "b": 7.158, "c": 5.151}, "sites": [["Ca", "4a", 0.1047, 0.1218, 0], ["Zn", "4a", 0.0729, 0.6293, 0.019], ["O", "4a", 0.047, 0.6073, 0.4016], ["O", "4a", 0.1031, 0.1405, 0.4508]], "relaxed_in": "r²SCAN", "starting_structure": "a calculated one from the Alexandria database", "slab": {"atoms": 48, "thickness_A": 21.5, "surface_cell": {"a": 5.15, "b": 6.14, "gamma": 90.0}}}, "values": {"surface_energy_J_per_m2": 0.98, "ionisation_energy_eV": 4.91, "electron_affinity_eV": 2.19, "ionisation_energy_hse06_eV": 5.66, "electron_affinity_hse06_eV": 1.81, "gap_at_face_eV": 2.6, "filled_surface_states_above_valence_top_eV": 0.12, "tensile_surface_stress_averaged_over_directions_N_per_m": 0.6, "outer_atoms_move_out_from_slab_middle_A": {"O": -0.08}}, "ground_state": {"method": "r²SCAN", "program": "dft", "energy_above_hull_meV_per_atom": 91, "magnetic_order": "none"}, "notes_on_the_results": {"notes": ["Another cut of this face gives 0.94 J/m².", "The remaining notes are on the crystal's structure and ground state.", "Another structure of this formula, one built by analogy with a form of SrZnO₂, in space group Pnma, lies 57 meV per atom below the crystal."]}, "run_times": {"this_property": ["The learned potential PET-OMat, first guess at the structure, which DFT may not use (16 atoms): 11 s on 4 vCPUs (Intel Xeon).", "The learned potential PET-OMat, screening and relaxations of candidate slabs, 3 runs (at most 128 atoms): from 37 s (1 face) to 11 min (13 faces) on 16 vCPUs, summing to 13 min.", "r²SCAN relaxation in a fixed cell, 11 runs (cell with vacuum): from 14 s (32 atoms, 12 k-points, 4 steps) to 2.5 min (80 atoms, 8 k-points, 5 steps) on 16 vCPUs, summing to 9.6 min.", "r²SCAN single point, 9 runs: from 15 s (16 atoms, 48 k-points) to 65 s (32 atoms, 16 k-points, cell with vacuum) on 4 vCPUs (Intel Xeon), summing to 4.5 min.", "r²SCAN single point, 12 runs (cell with vacuum): from 16 s (48 atoms, 6 k-points) to 1.8 min (80 atoms, 12 k-points) on 16 vCPUs, summing to 8.8 min.", "r²SCAN single point with band energies, 5 runs (cell with vacuum): from 59 s (48 atoms, 12 k-points, bands at 29 k-points) to 4.3 min (80 atoms, 12 k-points, bands at 22 k-points) on 16 vCPUs, summing to 9.6 min.", "r²SCAN single point with band energies, 2 runs (16 atoms, bands at 1 k-point): 12 s (36 k-points) and 13 s (54 k-points) on 4 vCPUs (Intel Xeon).", "HSE06 single point with band energies (16 atoms, 54 k-points, bands at 1 k-point): 48 s on 16 vCPUs (Intel Xeon).", "HSE06 single point, 5 runs (6 k-points, cell with vacuum): from 52 s (32 atoms) to 1.8 min (48 atoms) on 16 vCPUs (Intel Xeon), summing to 6.2 min.", "Together these used 13 vCPU-hours.", "These runs were for 6 cuts of its faces together."]}}